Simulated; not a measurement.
{"material": "amorphous SiO₂/largely crystalline HfO₂ with an oxide layer of 50% Be and 50% P", "family": "dipole layers between amorphous silica and largely crystalline hafnia", "design": {"dopant": "Be", "codopant": "P", "share": 50}, "added_cations_1e14_per_cm2": {"Be": 3.63, "P": 3.63}, "method": "Learned potentials made this structure. NEP89 quenched the two films, and PET-MAD relaxed them, and then, with every mass set to 25 u, melted the middle of the stack at 5000 K, held it at 3200 K for 4.5 ps, cooled it to 1400 K in 9 ps and then to 100 K, and relaxed it. r²SCAN at 500 eV (PAW, Γ point, dipole correction) then relaxed it for up to 12 steps, towards 0.12 eV/Å. Atoms tagged 0 stayed where the potentials put them, and those tagged 2 moved as one body. The undoped stacks' and crystalline oxides' values were calculated beforehand in the DFT code, with the same PAW files. A threshold shift is the vacuum step of a blank, which is the same stack with a layer of HfO₂, less this stack's. In trials with P alone, no chain of bonds joined the silica to the hafnia in 3 of 16 cells. The shift of such a cell is that of two separate faces with the oxide between them, and not of a bonded gate stack.", "check_against_measurements": "This method missed its check: for six elements, differences between mean shifts were 0.32 V off, where 0.25 was allowed and predicting no change gives 0.44. That supports a large change's direction, and not its size. The other quantities are unchecked. No measured shift was compared for Be. No measured shift was compared for P.", "limits": "There is no silicon channel, gate metal or fixed charge, and the layer was put at the interface by hand. The potentials have no explicit long-range electrostatics. PET-MAD's energies favour large dipoles more than r²SCAN's do, so it probably exaggerates differences between layers. The slab's free faces can set its gap. The melt's height is fixed by an assumed volume for each oxide, which the added thickness mostly repeats.", "note": "This is one small glass. Its step scatters from glass to glass by 0.6 to 1.2 V, depending on the layer, so only the mean of many is a prediction. A state's shares are as the DFT code divides it among the atoms, and another division would give other shares.", "zero_of_the_shifts": "The blank only adds HfO₂ to HfO₂, which should shift nothing, yet its vacuum step lies 0.26 ± 0.05 V from that of the stack with no layer, for an unknown cause. So the zero of these shifts is unsure by about that much, and those from the blank were mostly more negative than the measured ones. This layer's mean shift is negative from the blank and positive from the stack with no layer, so the calculation doesn't show which way it moves a threshold.", "threshold_shift_of_all_cells_V": {"mean": -0.254, "standard_error": 0.106, "cells": 126, "mean_from_the_stack_with_no_layer": 0.026}, "r2SCAN": {"vacuum_step_hafnia_less_silica_eV": -0.235, "slab_gap_eV": 4.308, "highest_filled_state_shares": {"O": 0.95, "Si": 0.0, "Hf": 0.05, "P": 0.0, "Be": 0.0}, "lowest_empty_state_shares": {"O": 0.45, "Si": 0.01, "Hf": 0.52, "P": 0.01, "Be": 0.01}, "threshold_shift_V": -1.116, "largest_force_left_eV_per_angstrom": 1.141, "dopants": {"Be": {"effective_coordination_number": 3.33, "oxygen_bond_angstrom": 1.589, "share_of_its_oxygens_on_Si": 0.0, "share_of_its_oxygens_on_Hf": 0.6}, "P": {"effective_coordination_number": 3.93, "oxygen_bond_angstrom": 1.536, "share_of_its_oxygens_on_Si": 0.13, "share_of_its_oxygens_on_Hf": 0.6}}, "Si_O_Si_bridges": 47, "oxygens_on_one_Si": 2, "O_O_bonds": 0}, "structure_from_the_learned_potentials": {"cell_angstrom": [10.5, 10.5, 29.0], "elements": "O O O O Si O O Si O Si O Si O O O O O Si Si O O Si Si Si O Si O O O Si O O O Si Si O O O Si O Si O O Si O Si O O Si O O O O O Si O O O O O O Si O Si Si O O O Si O O Si O O Hf O O O O O Hf O Hf Hf O O O Hf Hf O Hf Hf O O Hf Hf O O O O O O O O O Hf O O Hf Hf O O O O O O O Hf O O O Hf Hf Hf O Hf Hf O O O Hf O O O Hf O O O Hf O Hf O Hf O O O O P O Be O O O P P O O O O Be Be O Be P O O", "tags": "1110101011001110101010100111111101010000011100000000000110011100111100011122121222121121222221111111221212212122121121211121112222122112211121221111111111111111111111", "positions_angstrom": [[2.452, 5.852, 11.571], [7.662, 8.136, 9.932], [9.87, 2.169, 12.213], [5.884, 2.443, 5.602], [0.8, 1.635, 11.624], [0.564, 1.267, 5.516], [6.491, 9.939, 11.681], [8.22, 1.629, 8.402], [8.842, 6.008, 9.396], [3.673, 5.37, 10.605], [4.979, 0.571, 7.367], [3.121, 4.092, 7.784], [4.606, 1.486, 12.091], [0.427, 9.32, 9.805], [0.79, 7.922, 12.004], [8.508, 2.124, 5.362], [9.081, 9.373, 11.739], [9.2, 8.319, 5.979], [1.436, 8.271, 9.084], [8.0, 7.351, 5.373], [5.708, 1.061, 9.862], [5.835, 0.018, 8.62], [7.606, 8.792, 11.434], [1.862, 1.843, 8.879], [3.276, 1.653, 5.733], [4.325, 7.829, 9.163], [8.565, 1.421, 9.958], [3.167, 4.948, 9.141], [10.281, 5.526, 11.574], [1.022, 6.512, 11.235], [8.609, 3.751, 10.545], [0.999, 6.806, 9.639], [7.012, 6.582, 7.65], [8.875, 5.28, 10.819], [3.934, 6.487, 6.271], [2.948, 8.556, 9.614], [9.583, 1.3, 7.598], [5.411, 6.386, 5.577], [4.66, 1.943, 6.551], [0.157, 7.94, 5.33], [6.974, 6.236, 6.048], [0.91, 0.08, 12.058], [3.19, 1.952, 9.84], [8.554, 2.33, 11.269], [1.915, 0.639, 7.787], [9.534, 1.0, 5.995], [1.792, 3.168, 7.916], [2.84, 7.321, 5.412], [8.152, 7.243, 8.61], [7.395, 0.229, 8.214], [2.162, 9.77, 5.526], [4.149, 7.168, 7.713], [7.429, 4.682, 5.73], [3.195, 5.057, 6.496], [1.643, 8.293, 5.909], [7.167, 1.976, 12.023], [4.661, 6.66, 10.293], [9.048, 9.944, 5.728], [7.467, 2.858, 7.644], [7.607, 5.598, 11.81], [4.205, 3.99, 11.311], [6.008, 0.974, 11.444], [4.41, 3.12, 7.64], [1.981, 0.748, 6.142], [3.548, 2.479, 11.347], [0.697, 1.779, 9.999], [5.411, 9.018, 9.016], [2.113, 2.44, 12.151], [7.337, 3.072, 6.036], [9.196, 7.953, 7.582], [1.437, 8.235, 7.506], [0.167, 9.3, 11.419], [2.084, 3.837, 17.033], [0.532, 8.469, 20.075], [2.231, 0.556, 23.242], [0.479, 6.954, 23.667], [0.546, 5.023, 18.398], [2.234, 9.802, 21.658], [8.746, 9.018, 17.815], [5.732, 9.81, 21.655], [9.23, 0.557, 23.24], [5.732, 7.282, 21.856], [9.178, 9.999, 19.533], [5.731, 0.559, 23.239], [7.249, 0.436, 19.356], [9.706, 10.09, 15.31], [5.731, 2.033, 21.849], [2.576, 2.083, 16.272], [7.482, 8.396, 22.138], [7.482, 4.514, 23.612], [5.731, 5.809, 23.244], [0.483, 3.142, 22.14], [3.982, 4.513, 23.615], [0.4, 0.434, 19.412], [5.054, 5.517, 19.071], [4.82, 4.857, 15.279], [8.564, 6.771, 16.527], [5.743, 7.395, 18.708], [0.439, 3.286, 20.064], [0.683, 1.981, 15.498], [0.481, 4.512, 23.612], [9.232, 7.278, 21.846], [2.495, 1.774, 18.325], [7.484, 6.956, 23.666], [7.562, 8.51, 20.044], [7.482, 3.146, 22.138], [2.231, 7.275, 21.852], [8.548, 6.124, 14.084], [3.98, 8.394, 22.142], [9.201, 4.438, 19.509], [7.482, 9.764, 23.614], [0.48, 9.761, 23.609], [4.54, 0.688, 19.546], [2.231, 2.025, 21.851], [7.555, 3.072, 20.09], [0.633, 8.165, 17.494], [3.979, 6.955, 23.67], [6.038, 2.067, 19.276], [9.232, 2.028, 21.851], [10.237, 4.68, 15.766], [4.361, 3.489, 19.64], [1.122, 6.952, 18.9], [3.981, 3.145, 22.14], [7.819, 7.149, 18.436], [3.828, 8.762, 20.083], [2.384, 0.015, 19.598], [2.231, 5.805, 23.244], [5.731, 4.56, 21.657], [3.981, 1.705, 23.666], [3.983, 9.763, 23.616], [2.171, 3.776, 19.091], [7.48, 1.706, 23.664], [9.229, 9.805, 21.656], [6.632, 2.397, 17.283], [5.624, 9.384, 19.462], [9.232, 4.555, 21.654], [0.481, 1.703, 23.67], [8.899, 3.361, 17.791], [9.852, 8.352, 16.125], [2.974, 5.775, 19.237], [9.231, 5.808, 23.238], [4.958, 5.171, 17.153], [0.482, 8.391, 22.138], [2.234, 4.554, 21.659], [1.983, 6.271, 16.792], [7.204, 7.782, 12.694], [2.636, 9.518, 17.886], [2.384, 7.056, 15.552], [3.988, 3.119, 15.236], [8.772, 5.465, 15.597], [3.463, 8.186, 15.963], [7.195, 5.294, 18.994], [8.774, 2.25, 15.674], [3.69, 9.532, 16.786], [7.357, 6.298, 13.183], [7.468, 4.334, 15.894], [3.292, 6.114, 14.728], [3.408, 0.208, 15.858], [5.09, 9.548, 17.347], [9.898, 1.024, 15.487], [10.193, 3.187, 15.593], [9.487, 6.466, 19.34], [0.956, 4.941, 16.816], [7.875, 3.083, 16.696], [6.067, 5.771, 13.792], [1.165, 7.66, 14.897]]}, "structure_after_r2SCAN": {"cell_angstrom": [10.5, 10.5, 29.0], "elements": "O O O O Si O O Si O Si O Si O O O O O Si Si O O Si Si Si O Si O O O Si O O O Si Si O O O Si O Si O O Si O Si O O Si O O O O O Si O O O O O O Si O Si Si O O O Si O O Si O O Hf O O O O O Hf O Hf Hf O O O Hf Hf O Hf Hf O O Hf Hf O O O O O O O O O Hf O O Hf Hf O O O O O O O Hf O O O Hf Hf Hf O Hf Hf O O O Hf O O O Hf O O O Hf O Hf O Hf O O O O P O Be O O O P P O O O O Be Be O Be P O O", "tags": "1110101011001110101010100111111101010000011100000000000110011100111100011122121222121121222221111111221212212122121121211121112222122112211121221111111111111111111111", "positions_angstrom": [[2.525, 5.906, 11.575], [7.682, 8.221, 9.853], [9.873, 2.228, 12.17], [5.884, 2.443, 5.602], [0.793, 1.661, 11.607], [0.564, 1.267, 5.516], [6.527, 10.062, 11.555], [8.22, 1.629, 8.402], [8.856, 6.065, 9.452], [3.702, 5.381, 10.583], [4.979, 0.571, 7.367], [3.121, 4.092, 7.784], [4.587, 1.501, 12.051], [0.464, 9.336, 9.774], [0.783, 7.936, 11.978], [8.508, 2.124, 5.362], [9.115, 9.457, 11.676], [9.2, 8.319, 5.979], [1.463, 8.273, 9.082], [8.0, 7.351, 5.373], [5.696, 1.136, 9.8], [5.835, 0.018, 8.62], [7.633, 8.922, 11.326], [1.862, 1.843, 8.879], [3.276, 1.653, 5.733], [4.343, 7.826, 9.164], [8.556, 1.474, 9.954], [3.152, 4.958, 9.132], [10.402, 5.454, 11.535], [1.077, 6.524, 11.231], [8.573, 3.822, 10.537], [1.044, 6.81, 9.631], [7.012, 6.582, 7.65], [8.938, 5.32, 10.87], [3.934, 6.487, 6.271], [2.972, 8.557, 9.615], [9.583, 1.3, 7.598], [5.411, 6.386, 5.577], [4.66, 1.943, 6.551], [0.157, 7.94, 5.33], [6.974, 6.236, 6.048], [0.941, 0.108, 12.018], [3.185, 1.951, 9.826], [8.545, 2.402, 11.257], [1.915, 0.639, 7.787], [9.534, 1.0, 5.995], [1.792, 3.168, 7.916], [2.84, 7.321, 5.412], [8.152, 7.243, 8.61], [7.395, 0.229, 8.214], [2.162, 9.77, 5.526], [4.149, 7.168, 7.713], [7.429, 4.682, 5.73], [3.195, 5.057, 6.496], [1.643, 8.293, 5.909], [7.145, 2.071, 11.985], [4.713, 6.643, 10.25], [9.048, 9.944, 5.728], [7.467, 2.858, 7.644], [7.809, 5.685, 11.985], [4.224, 3.992, 11.256], [6.001, 1.074, 11.389], [4.41, 3.12, 7.64], [1.981, 0.748, 6.142], [3.536, 2.504, 11.328], [0.688, 1.791, 9.978], [5.415, 9.023, 9.006], [2.098, 2.496, 12.11], [7.337, 3.072, 6.036], [9.196, 7.953, 7.582], [1.437, 8.235, 7.506], [0.198, 9.329, 11.383], [3.199, 5.153, 16.474], [1.441, 9.628, 19.765], [3.139, 1.738, 22.936], [1.387, 8.137, 23.36], [1.483, 6.109, 17.984], [3.143, 10.985, 21.352], [9.568, 10.237, 17.538], [6.64, 10.992, 21.348], [10.138, 1.739, 22.934], [6.64, 8.465, 21.549], [10.063, 11.192, 19.242], [6.639, 1.742, 22.933], [8.103, 1.601, 19.108], [10.416, 11.374, 15.011], [6.639, 3.215, 21.543], [3.245, 3.145, 15.967], [8.39, 9.579, 21.832], [8.39, 5.696, 23.305], [6.639, 6.991, 22.937], [1.391, 4.324, 21.834], [4.891, 5.696, 23.309], [1.294, 1.605, 19.14], [5.961, 6.695, 18.864], [4.871, 5.808, 15.347], [9.453, 8.033, 16.164], [6.643, 8.556, 18.323], [1.382, 4.518, 19.769], [1.399, 3.195, 15.21], [1.39, 5.694, 23.305], [10.14, 8.46, 21.539], [3.286, 3.042, 18.016], [8.393, 8.139, 23.359], [8.459, 9.653, 19.729], [8.39, 4.329, 21.831], [3.14, 8.457, 21.546], [8.993, 6.863, 13.871], [4.888, 9.577, 21.836], [10.11, 5.554, 19.212], [8.39, 10.947, 23.307], [1.388, 10.944, 23.303], [5.378, 1.85, 19.197], [3.14, 3.208, 21.544], [8.461, 4.248, 19.792], [1.441, 9.41, 17.202], [4.887, 8.137, 23.364], [6.915, 3.225, 19.042], [10.141, 3.21, 21.545], [11.102, 5.893, 15.426], [5.21, 4.661, 19.453], [1.958, 8.14, 18.536], [4.889, 4.328, 21.834], [8.71, 8.305, 18.118], [4.749, 9.916, 19.774], [3.273, 1.19, 19.331], [3.139, 6.988, 22.938], [6.639, 5.743, 21.35], [4.889, 2.888, 23.36], [4.891, 10.946, 23.309], [3.089, 5.004, 18.777], [8.388, 2.889, 23.358], [10.137, 10.988, 21.349], [7.52, 3.551, 17.076], [6.515, 10.533, 19.123], [10.14, 5.737, 21.348], [1.389, 2.886, 23.363], [9.908, 4.245, 17.604], [10.645, 9.659, 15.849], [3.852, 6.98, 18.903], [10.139, 6.99, 22.932], [5.776, 6.114, 17.03], [1.39, 9.574, 21.831], [3.142, 5.736, 21.353], [2.761, 7.537, 16.447], [7.136, 7.943, 12.527], [3.495, 10.673, 17.623], [3.107, 8.35, 15.195], [4.639, 3.933, 14.773], [9.563, 6.62, 15.394], [4.279, 9.357, 15.636], [8.114, 6.493, 18.767], [9.509, 3.53, 15.328], [4.51, 10.69, 16.483], [7.645, 6.63, 13.224], [8.466, 5.646, 16.055], [3.84, 7.343, 14.312], [4.124, 1.335, 15.558], [5.926, 10.72, 16.992], [10.574, 2.304, 15.162], [10.947, 4.419, 15.242], [10.429, 7.588, 18.967], [1.845, 6.139, 16.426], [8.783, 4.255, 16.557], [6.505, 6.109, 14.053], [1.914, 9.046, 14.606]]}, "run_times": ["melt and quench of 2 cells with the learned potential PET-MAD, 64 runs (166 atoms): 2,256 to 5,092 s each on 4 vCPUs (AMD EPYC, Intel Xeon).", "r²SCAN relaxation, 126 runs (166 atoms): 120 to 810 s each on 16 vCPUs (AMD EPYC, Intel Xeon).", "HSE06 single point, 4 runs (166 atoms): 592 to 668 s each on 16 vCPUs (AMD EPYC, Intel Xeon)."]}